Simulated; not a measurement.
{"formula": "La3Co4Sn4", "space_group": "C2/m", "property": "electric field gradients and quadrupole couplings", "method": {"name": "r²SCAN", "program": "dft", "known_error": "In our tests on 74 crystals, none a known magnet or with a U, 83 quadrupole couplings lay typically 10% from the measured ones, but small ones can be far off, and in four salts with nearly degenerate d orbitals Fe's Mössbauer splittings were mostly 1.6 to 3 times too large."}, "notes": ["The gradients are for atoms at rest. Vzz is the tensor's principal value of largest size. A coupling is the size of eQVzz/h, for the isotope's tabulated quadrupole moment Q (Stone, IAEA, INDC(NDS)-0833, 2021). A site's number counts its element's sites in the structure's order.", "Spin–orbit coupling is left out, which can move the gradients at and beside Sn. In our tests it moved some heavy elements' by next to nothing, and Bi's in Bi₂Se₃ by over half.", "The gradients are those of the magnetic state, whose order, uneven filling of the orbitals or slight distortion can give a site a gradient or an asymmetry that the structure's symmetry forbids. Where it makes a site's atoms differ, the largest is given. An NQR line leaves out the hyperfine field of that order, which would split it.", "The remaining notes are on the crystal's structure and ground state.", "r²SCAN puts the magnetic metals Cr, Fe and Co too low in energy beside many of their compounds, so one that has been made can seem unstable, most of all where that element is among its competing phases.", "r²SCAN can give a metal moments that are too large, or that the real one lacks, and can choose the wrong order."], "caution": "Some of these results are doubtful; see the notes after them.", "structure": {"cell": {"a": 25.581, "b": 4.483, "c": 4.602, "beta": 97.31}, "sites": [["La", "2a", 0, 0, 0], ["La", "4i", 0.1581, 0, 0.6841], ["Co", "4i", 0.2499, 0, 0.2749], ["Co", "4i", 0.4022, 0, 0.9478], ["Sn", "4i", 0.3008, 0, 0.8035], ["Sn", "4i", 0.4435, 0, 0.4721]], "relaxed_in": "r²SCAN", "starting_structure": "a guess, made by putting other elements into a structure that a learned potential had relaxed, and scaling its cell"}, "values": {"sites": {"La1": {"Vzz_1e21_V_per_m2": -4.3, "asymmetry": 0.64, "isotope": "139La", "quadrupole_coupling_size_MHz": 21.4, "highest_NQR_line_MHz": 4.39}, "La2": {"Vzz_1e21_V_per_m2": 4.85, "asymmetry": 0.62, "isotope": "139La", "quadrupole_coupling_size_MHz": 24.2, "highest_NQR_line_MHz": 4.97}, "Co1": {"Vzz_1e21_V_per_m2": -1.11, "asymmetry": 0.85, "Vzz_axis": "along b", "isotope": "59Co", "quadrupole_coupling_size_MHz": 11.3, "highest_NQR_line_MHz": 2.22}, "Co2": {"Vzz_1e21_V_per_m2": 6.72, "asymmetry": 0.2, "Vzz_axis": "along b", "isotope": "59Co", "quadrupole_coupling_size_MHz": 68.2, "highest_NQR_line_MHz": 14.6}, "Sn1": {"Vzz_1e21_V_per_m2": 5.6, "asymmetry": 0.31}, "Sn2": {"Vzz_1e21_V_per_m2": 13.9, "asymmetry": 0.98}}}, "ground_state": {"method": "r²SCAN", "program": "dft", "energy_above_hull_meV_per_atom": 186, "magnetic_order": "antiferromagnetic"}, "notes_on_the_results": {"notes": ["By Löwdin's projections, Co1's d orbitals hold 7.79 electrons, and dxy + dx²−y² − (dxz + dyz)/2 − dz² is −0.01, with z along the axis of Vzz; Co2's d orbitals hold 7.75 electrons, and dxy + dx²−y² − (dxz + dyz)/2 − dz² is 0.00, with z along the axis of Vzz. These counts move charge from anions to cations, so they compare only between sites with like neighbours, and to about 0.03 electron. A positive imbalance makes Vzz more positive, but uneven p orbitals, which aren't counted, often outweigh it.", "At La1, La2, Sn1 and Sn2, a coarser mesh of k-points may change the gradient by up to a quarter, or by 0.04 × 10²¹ V/m² where it is small.", "Where the asymmetry is near 1, Vzz's sign and axis say little.", "The remaining notes are on the crystal's structure and ground state.", "The crystal's relaxation began in space group Immm with 11 atoms in the primitive cell, and didn't keep that symmetry."]}, "run_times": {"this_property": ["r²SCAN single point with electric field gradients, 2 runs (22 atoms, spin-polarised): 2.3 min (192 k-points) and 2.8 min (400 k-points) on 16 vCPUs (AMD EPYC).", "r²SCAN single point (22 atoms, 196 k-points, spin-polarised): 2.5 min on 16 vCPUs (AMD EPYC).", "Together these used 2.0 vCPU-hours."]}}